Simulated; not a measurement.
{"formula": "C7H6CuN4", "space_group": "Cmcm", "property": "magnetic ground state among collinear orders", "method": {"name": "r²SCAN+rVV10", "program": "dft", "known_error": "On insulators without a U in our tests, it told rightly whether a magnet has a net moment or is an antiferromagnet in 124 of 135, missed measured ordered moments by 0.4 μB on average, and gave an order to 9 of 22 that really have none. Its competing phases and elements may have used one too. Put on one zero, their energies agreed within 0.13 meV per atom in nine of ten, but about one magnetic run in fifty ended in another state."}, "notes": ["The moments are spins alone, and a site's is that within a sphere whose radius is about 0.4 of its atom's shortest bond.", "Without a U, the gap in r²SCAN+rVV10 of a compound with moments on an open d shell can be several times too narrow."], "caution": "Some of these results are doubtful; see the notes after them.", "structure": {"cell": {"a": 8.863, "b": 11.738, "c": 7.28}, "sites": [["Cu", "4a", 0, 0, 0], ["C", "4c", 0, 0.2652, 0.25], ["C", "8g", 0.1417, 0.3348, 0.25], ["C", "16h", 0.2219, 0.376, 0.0996], ["N", "16h", 0.1576, 0.0645, 0.6576], ["H", "8f", 0, 0.2095, 0.1289], ["H", "16h", 0.1994, 0.3665, 0.5454]], "relaxed_in": "r²SCAN+rVV10", "starting_structure": "a measured one from the Crystallography Open Database"}, "values": {"magnetic_order": "antiferromagnetic", "kind_of_order_is_decided_in_this_method": true, "net_moment_μB_per_formula_unit": 0.0, "site_moments_μB": {"Cu": [0.61, -0.61], "N": [0.06, -0.06]}, "list_of_orders": [{"order": "spins opposed in all of the Cu–Cu pairs at 3.66 Å and 2/3 at 7.33 Å", "energy_meV_per_magnetic_atom": -29}, {"order": "spins opposed in all of the Cu–Cu pairs at 3.66 Å and 1/3 at 7.33 Å", "energy_meV_per_magnetic_atom": -29}, {"order": "the ground state's order (spins opposed in all of the Cu–Cu pairs at 3.66 Å and none at 7.33 Å)", "energy_meV_per_magnetic_atom": -29}, {"order": "spins opposed in half of the Cu–Cu pairs at 3.66 Å and all at 7.33 Å", "energy_meV_per_magnetic_atom": -14.8}, {"order": "parallel spins", "energy_meV_per_magnetic_atom": 0}]}, "ground_state": {"method": "r²SCAN+rVV10", "program": "dft", "energy_above_hull_meV_per_atom": 271}, "notes_on_the_results": {"notes": ["By their coarse meshes of k-points, the list's energies can be several meV off.", "Spins are opposed in all of the Cu–Cu pairs at 3.64 Å. The spins form alternating (001) layers, 3.6 Å apart.", "This is the lowest state found from ten collinear starts. The list's distances and energies, per Cu, are from rougher runs with fewer k-points, on the structure relaxed from parallel spins. With the two compared states relaxed and with the full k-points, this state lies 31 meV per Cu below parallel spins. The order that is lowest in the list has no final run to set against this one, so the pattern of the opposed spins is in doubt. The list leaves out further states, from −14.8 up."]}}